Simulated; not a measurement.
{"material": "amorphous Sn₆₆Si₂₀Mg₁₄ oxide", "nominal_atomic_percent": {"Mg": 4.9, "O": 65.03, "Si": 6.99, "Sn": 23.08}, "how_its_cells_were_made": "The learned potential PET-MAD-S 1.6 cooled 6 melts of about 100 atoms (starting temperature 3200 to 3600 K) at 69 to 80 K/ps, with its pressure corrected to DFT's, to 45% of their starting temperature, and then to 300 K in a few ps. VASP, in r²SCAN+rVV10 without spin, then relaxed each glass's atoms and volume at 0 K. Springs kept the hot anions from pairing. So fast a quench leaves more disorder than a real glass has, and the composition may really crystallise or unmix.", "cell": "Number 1 of 6. One cell's values scatter about the glass's.", "atoms_in_the_cell": {"Mg": 5, "O": 65, "Si": 7, "Sn": 23}, "structure": {"method": "A learned potential's quench, last relaxed in r²SCAN+rVV10 by our DFT code.", "cubic_cell_side_angstrom": 10.877, "positions_angstrom": {"Mg": [[6.2, 4.4, 0.25], [10.69, 1.28, 5.52], [4.18, 10.58, 0.53], [9.38, 9.76, 6.86], [3.53, 6.61, 4.28]], "O": [[7.79, 7.33, 7.57], [8.97, 10.26, 0.18], [3.7, 5.91, 2.17], [5.24, 8.34, 8.59], [9.81, 6.47, 9.84], [8.19, 2.42, 7.97], [6.16, 0.26, 8.99], [1.36, 1.63, 3.99], [10.59, 6.16, 6.52], [5.44, 6.24, 10.8], [10.27, 8.94, 8.53], [8.17, 10.26, 2.76], [0.65, 8.08, 0.37], [2.55, 3.29, 5.62], [2.89, 9.28, 8.08], [3.94, 1.17, 9.91], [6.05, 3.18, 6.13], [3.14, 6.6, 8.43], [9.48, 2.37, 10.55], [5.64, 5.43, 8.08], [7.71, 8.18, 10.3], [9.71, 2.25, 2.58], [2.8, 3.73, 3.05], [5.47, 9.22, 0.7], [1.92, 0.61, 6.77], [2.38, 10.12, 4.19], [0.31, 2.97, 6.76], [0.64, 8.12, 3.94], [7.99, 5.0, 6.46], [10.65, 4.51, 1.42], [4.94, 6.11, 5.61], [1.27, 2.18, 9.17], [0.47, 4.04, 3.93], [0.61, 9.27, 6.25], [10.26, 4.27, 8.88], [8.98, 4.56, 3.54], [3.23, 8.24, 10.44], [10.32, 0.53, 7.61], [2.37, 5.75, 5.71], [4.55, 10.78, 6.24], [10.79, 10.38, 2.31], [6.97, 2.18, 3.46], [3.0, 8.19, 5.47], [7.9, 5.02, 1.07], [5.09, 3.62, 1.73], [6.74, 5.41, 4.04], [9.58, 10.41, 4.89], [5.97, 8.57, 5.75], [4.05, 1.76, 4.15], [8.8, 2.07, 5.21], [4.23, 8.16, 3.21], [7.58, 10.56, 6.47], [0.97, 1.45, 1.06], [2.86, 4.01, 0.4], [7.75, 5.05, 9.31], [3.43, 1.2, 1.65], [9.18, 7.87, 1.77], [1.42, 10.31, 10.04], [5.94, 1.01, 0.68], [3.53, 3.68, 8.09], [6.66, 7.51, 2.17], [5.99, 2.95, 9.71], [5.77, 10.72, 3.59], [8.48, 7.48, 4.36], [2.59, 9.69, 1.4]], "Si": [[3.6, 4.33, 1.8], [1.6, 8.87, 5.03], [2.68, 2.59, 4.19], [1.86, 9.06, 0.1], [10.23, 3.77, 2.81], [5.6, 1.4, 9.98], [3.58, 8.07, 8.81]], "Sn": [[10.04, 2.29, 8.51], [9.46, 4.6, 10.72], [5.9, 9.99, 7.36], [2.31, 2.35, 7.4], [8.09, 6.23, 2.72], [1.09, 10.13, 8.03], [9.88, 0.95, 1.11], [5.26, 1.67, 2.59], [6.57, 6.86, 9.24], [6.76, 3.72, 7.9], [4.77, 7.46, 1.43], [9.78, 8.39, 10.37], [3.85, 5.37, 7.07], [6.87, 6.75, 5.66], [9.77, 8.97, 3.46], [7.4, 9.19, 1.22], [7.69, 0.45, 4.53], [9.29, 5.87, 7.92], [7.53, 3.63, 4.83], [2.41, 2.17, 10.79], [4.43, 9.55, 4.67], [1.77, 0.25, 2.58], [0.74, 4.69, 5.73]]}}, "density": {"method": "The volume that VASP's r²SCAN+rVV10 gave after the learned potential's quench.", "known_error": "It was 4% from the measured density (root mean square) in 45 oxide glasses and dense films.", "g_per_cm3": 5.28}, "thermal_conductivity": {"method": "Calculated by the harmonic theory of Allen and Feldman, in r²SCAN+rVV10 without spin, by our plane-wave PAW DFT code. That relaxed the cell's atoms again at its volume, to 0.003 eV/Å, and found its force constants by perturbation theory, at 500 eV and Γ. They were interpolated to 4×4×4 wavevectors, with the long-ranged forces of the Born charges. A mode's diffusivity sums its couplings to the others by the heat flux, and we gave that sum's delta function a Gaussian's standard deviation of 1.2 meV, which is four spacings of the lower half of the modes. The modes have Bose–Einstein statistics, and the structure is frozen at every temperature. Anharmonicity, the long free paths of sound waves, any electrons' heat and a film's interfaces are left out.", "known_error": "It usually reads low, and it failed its check on films. For about 55 bulk oxide glasses at room temperature, it gave a median 0.8 of the measured value, and 0.65 to 1.1 for eight in ten. About a quarter of those were measured as diffusivities, which we multiplied by our own heat capacities. For 19 oxide and nitride films the median was 0.8 too, but that range was 0.5 to 1.6, and it predicted the changes between one laboratory's films no better than assuming none. In–Zn and In–Ga–Zn oxides read 0.45 to 0.75, and no oxide of Hf or Zr could be checked. Other temperatures are nearly unchecked, and the cold values can be much lower still, as Si₃N₄'s was at 100 K.", "at_300_k_w_per_m_k": 0.684, "along_x_y_and_z_at_300_k_w_per_m_k": [0.664, 0.687, 0.7], "by_temperature_w_per_m_k": {"100 K": 0.37, "150 K": 0.496, "200 K": 0.582, "250 K": 0.642, "300 K": 0.684, "400 K": 0.735, "500 K": 0.764, "600 K": 0.782}}, "dielectric_response": {"method": "Perturbation theory in r²SCAN+rVV10 by our DFT code, on a shifted 2×2×2 mesh, with the ions' part from the harmonic modes at Γ. One soft mode can dominate that part in a cell.", "known_error": "These weren't themselves checked against measurements. In 356 oxide cells both constants were a median 2% above those of a method in VASP, whose static constant erred by about 25% against measured oxides. That one was 1.6 to 1.8 times too high for five of nine films with much La or Zr, and only 0.4 to 0.6 of the four highest measured constants, those of Nb₂O₅, SrTa₂O₆, LaLuO₃ and a bismuth borate.", "electronic_dielectric_constant": 3.62, "static_dielectric_constant": 10.6, "mean_born_charges_e": {"Mg": 2.18, "O": -1.93, "Si": 3.34, "Sn": 3.95}}, "run_times": ["r²SCAN+rVV10 relaxation, perturbation theory with a field and Allen–Feldman sums in our DFT code (100 atoms): 596 s on 16 vCPUs (AMD EPYC)."]}